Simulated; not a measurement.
{"formula": "NbS2Cl2", "space_group": "C2/m", "property": "the gap in a hybrid that is tuned to an exact condition in this crystal", "method": {"name": "an optimally tuned hybrid, starting from the crystal as relaxed in r²SCAN+rVV10", "program": "Our DFT code; Quantum ESPRESSO 7.5 and the patched development version 8.0dev_s227 for the tuning; Wannier90 4.0.3", "run_in": "an optimally tuned hybrid with spin–orbit coupling", "in_general": "It is a PBE-based variant of Wing et al.'s hybrid (arXiv:2012.03278). Exact exchange has a share 1/ε∞ at long range. At short range it is tuned until removing an electron from a valence Wannier function costs its level's depth. Elements beyond Ni bring spin–orbit coupling. On 16 simple solids' measured cells, ours missed measured gaps by 0.13 eV on average, 0.4 at worst, allowing for omitted zero-point motion. Quantum ESPRESSO gives the energies, Wannier90 the function, pydefect the images' term and our DFT code the bands. Our own scripts find the share and the function's level and spread, and take spin–orbit coupling and off-mesh edges from a simpler hybrid.", "caveats": ["With r²SCAN's permittivity in place of a hybrid's, this version's gaps lay 0.1 eV under the published method's on average in 16 solids, and 0.3 eV under at most."]}, "notes": ["The crystal as relaxed in r²SCAN+rVV10 was calculated, with no atom moved, in a hybrid based on PBE whose share of exact exchange changes smoothly with the distance between electrons, from one value to another, and is half-way at 1.3 Å. That distance, set by a range parameter of 0.2 per bohr, is held fixed. Quantum ESPRESSO and Wannier90 tuned the share, and our DFT code gave the bands."], "values": {"band_gap_by_the_optimally_tuned_hybrid_in_eV": 2.59, "excess_of_the_least_direct_gap_over_the_band_gap_by_the_optimally_tuned_hybrid_in_eV": 0, "tuned_share_of_exact_exchange_at_short_range_in_%": 13.4, "spread_of_the_Wannier_function_that_it's_tuned_on_in_Å²": 3.22}, "structure": {"cell": {"a": 6.258, "b": 11.107, "c": 6.666, "beta": 110.84}, "sites": [["Nb", "4g", 0, 0.129, 0], ["S", "4i", 0.1513, 0, 0.326], ["S", "4i", 0.3448, 0, 0.1413], ["Cl", "8j", 0.2235, 0.2075, 0.769]], "relaxed_in": "r²SCAN+rVV10", "starting_structure": "a measured one from the Crystallography Open Database"}, "notes_on_the_results": {"notes": ["At long range the share is 19.5%, the inverse of the electronic permittivity, which by perturbation theory in r²SCAN is 5.14, the mean of the principal values 4.11, 5.34 and 5.97.", "The share at short range was tuned on a Wannier function of the topmost isolated valence bands (11.5 per formula unit). Of the functions nearest to Nb, which make up 68% of the levels near the valence top, it had the highest mean level in a first trial. Its centre is 1.43 Å from Nb and 1.43 Å from another Nb, and its spread is 3.22 Å².", "In exact theory, taking an electron out of the highest filled level costs just that level's depth. A solid's bands are too spread out to show whether a hybrid obeys this, so it is asked of the function. In a cell of 40 atoms, with 0.43 eV added for the hole's periodic images, taking the electron out cost 0.01 eV more than the depth at a share of 13%, and 0.25 eV less than the depth at a share of 28%. A straight line through those gives the tuned share, 13.4%. An error of a tenth in the images' term would move that by 2.5 points.", "Band gap in the tuned hybrid, with spin–orbit coupling: 2.59 eV, direct, at the zone-boundary point k = (0, 1, 0.5). Without the coupling the band gap is the same. Here k is in the reciprocal axes of the conventional cell."]}, "run_times": {"this_calculation": ["Our DFT code, r²SCAN DFPT permittivity and Born charges with their ground state (10 atoms, 80 k-points, 80-point k-mesh for the density and further k-points of its own for the field's response): 7 s on 16 vCPUs (AMD EPYC).", "pydefect, image-charge correction: 1 s on 4 vCPUs (Intel Xeon).", "Our DFT code, PBE-based global hybrid single point with band energies (10 atoms, 45 k-points, bands at 5 k-points): 38 s on 16 vCPUs (AMD EPYC).", "Our DFT code, range-separated hybrid single point (10 atoms, 45 k-points): 25 s on 16 vCPUs (Intel Xeon).", "Our DFT code, r²SCAN+SOC single point with band energies (10 atoms, 40 k-points, with a search for the band edges over many further k-points): 10 s on 16 vCPUs (Intel Xeon).", "Our DFT code, PBE-based global hybrid+SOC single point with band energies (10 atoms, 45 k-points, bands at 1 k-point): 3.6 min on 16 vCPUs (AMD EPYC)."]}}